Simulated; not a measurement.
{"formula": "Ba4Se3S", "space_group": "Pmmm", "property": "band gap", "method": {"name": "HSE06, without phonons or spin–orbit coupling, but for the values that name the coupling", "program": "dft", "known_error": "In our tests on 150 semiconductors to which it gave 1 to 4 eV, HSE06 missed the measured gap by 0.3 eV on average, and was up to about 1 eV too narrow in ionic ones."}, "notes": ["The change that spin–orbit coupling makes to the gap is from HSE06 made self-consistent with it.", "In our tests on 16 gaps under 4 eV, HSE06 with the coupling was 0.2 eV narrower than measured on average, and it can be 1 eV narrower in an ionic crystal.", "Coordinates of k are in the reciprocal axes of the conventional cell."], "structure": {"cell": {"a": 4.632, "b": 6.559, "c": 9.273}, "sites": [["Ba", "1a", 0, 0, 0], ["Ba", "1c", 0, 0, 0.5], ["Ba", "2t", 0.5, 0.5, 0.2571], ["Se", "1e", 0, 0.5, 0], ["Se", "2s", 0.5, 0, 0.2514], ["S", "1g", 0, 0.5, 0.5]], "relaxed_in": "r²SCAN+rVV10", "starting_structure": "a calculated one from the Open Quantum Materials Database"}, "values": {"band_gap_eV": 2.85, "gap_type": "direct", "valence_top_at": "Γ", "conduction_bottom_at": "Γ", "least_direct_gap_eV": 2.85, "band_gap_with_spin_orbit_eV": 2.71, "least_direct_gap_with_spin_orbit_eV": 2.71}, "ground_state": {"method": "r²SCAN+rVV10", "program": "dft", "energy_above_hull_meV_per_atom": 6, "band_gap_eV": 2.32, "magnetic_order": "none"}, "notes_on_the_results": {"notes": ["The conduction bands are as low at the zone-boundary point k = (0.5, 0, 0), to within 0.01 eV."]}, "run_times": {"this_property": ["HSE06 single point with band energies, 2 runs (8 atoms): 11 s (16 k-points, bands at 6 k-points) and 15 s (32 k-points, bands at 3 k-points) on 16 vCPUs (AMD EPYC).", "r²SCAN+SOC single point with band energies (8 atoms, 24 k-points, with a search for the band edges over many further k-points): 11 s on 16 vCPUs (AMD EPYC).", "HSE06+SOC single point (8 atoms, 16 k-points): 32 s on 16 vCPUs (AMD EPYC).", "r²SCAN single point, 2 runs (8 atoms): 7 s (36 k-points) and 12 s (140 k-points) on 4 vCPUs (AMD EPYC).", "r²SCAN single point with band energies, 2 runs (8 atoms, 36 k-points): 8 s (bands at 14 k-points) and 18 s (bands at 69 k-points) on 4 vCPUs (AMD EPYC).", "Together these used 21 vCPU-minutes."]}}